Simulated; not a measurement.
{"formula": "YCuSe2", "space_group": "P2/m", "property": "point defect", "of": {"defect": "Cu on Y's site", "site": ["Y", "1a", 0, 0, 0]}, "method": {"name": "DD-RSH-CAM supercell at one k-point, with the atoms held where r²SCAN left them after a search in PBEsol, and corrected for its size", "program": "VASP 6.6.1, with our DFT code for the band gap and the permittivities, and pydefect 0.10.1 for the correction"}, "notes": ["The remaining notes are on the crystal's structure and ground state.", "r²SCAN puts Cu's and Ag's filled d levels too high, so such a compound's gap is typically 0.6 to 1.1 eV too narrow, and can close."], "caution": "Some of these results are doubtful; see the notes after them.", "structure": {"cell": {"a": 6.448, "b": 4.07, "c": 7.048, "beta": 91.22}, "sites": [["Y", "1a", 0, 0, 0], ["Y", "1f", 0, 0.5, 0.5], ["Cu", "2m", 0.3663, 0, 0.3397], ["Se", "2m", 0.2532, 0, 0.6718], ["Se", "2n", 0.2557, 0.5, 0.1711]], "relaxed_in": "r²SCAN", "starting_structure": "a calculated one from the Alexandria database"}, "values": {"stable_charges": null, "transition_levels": null}, "ground_state": {"method": "r²SCAN", "program": "our DFT code", "energy_above_hull_meV_per_atom": 7, "magnetic_order": "none"}, "notes_on_the_results": {"notes": ["Charges from 0 to −4 were calculated, in a supercell of 48 atoms whose images lie 9.5 Å apart. There, at one mean-value k-point, away from Γ, VASP relaxed 17 defect structures with PBEsol, and then, with r²SCAN, the best at each charge that the defect held. A relaxation stops, often at its first step in the second functional, once it is predicted to gain under 4 meV more in the first or 8 meV in the second, and that gain is counted. One that runs out of steps may have up to 50 meV left. The size correction (after Kumagai and Oba) uses a static permittivity of 11.6 to 17.1 by axis. Of two sites it is on the one that is lowest at a charge of −2, by 0.64 eV in PBEsol. Its other charges were started only there, and on another site its levels may differ.", "VASP then ran DD-RSH-CAM on three of the defect's structures and on the perfect cell, with the atoms held. Those are the states that were stable in r²SCAN or might become so, with any other spin that lay lowest in PBEsol but that neither of the two could hold, and the hybrid hasn't tested any other charge. The valence-band top is the perfect cell's highest level, moved by r²SCAN's step from its k-point to the true top, and the gap of 1.9 eV is DD-RSH-CAM's by our DFT code. DD-RSH-CAM's share of exact exchange falls from 100% at short range to 12% at long range, which is the inverse of the crystal's electronic permittivity, and is half way between at 0.4 Å. In our tests DD-RSH-CAM gives Cu₂O its measured gap, but makes those of CuCl, CuBr and CuI 0.5 to 0.8 eV too wide.", "Its levels in DD-RSH-CAM aren't settled, since at a charge of 0 and −1 a carrier has a wide orbital, which in so small a cell gains up to 0.2 eV too much by exchange with itself.", "Counting from the valence-band top, the study from r²SCAN's energies, in HSE06's gap of 1.6 eV, has (0/−1) at 0.10 eV; (−1/−2) at 0.29 eV. That puts (0/−1) 1.51 eV and (−1/−2) 1.32 eV below HSE06's conduction-band bottom.", "These further numbers aren't settled. By DD-RSH-CAM's own states, at 0, −1 and −2, (0/−1) lies 0.36 eV above the valence-band top, and (−1/−2) lies 0.47 eV above the valence-band top. The energy of so spread a hole depends on the cell. At its one k-point, the perfect crystal's highest filled level lies 0.14 eV below the valence-band top, and the hole gains up to 0.21 eV by exchange with itself.", "Another form of this crystal is 4 meV per atom lower, so this one may be unstable to a distortion that this supercell can't hold."], "on_the_method": {"known_error": "This sort of defect wasn't checked systematically, but donors' levels deeper than 0.1 eV were 0.4 eV from measured ones on average, and anion vacancies' 0.2 eV."}}, "run_times": {"this_property": ["Our DFT code, r²SCAN DFPT permittivity and Born charges with their ground state (8 atoms, 128 k-points, 432-point k-mesh for the density and further k-points of its own for the field's response): 77 s on 16 vCPUs (Intel Xeon).", "Our DFT code, RPA@r²SCAN dielectric matrix at one q-point with its ground state (8 atoms, 2 k-points, 771 empty bands, 150 eV screening cutoff): 9 s on 16 vCPUs (Intel Xeon).", "Our DFT code, DD-RSH-CAM single point (8 atoms, 105 k-points): 92 s on 16 vCPUs (Intel Xeon).", "Our DFT code, DD-RSH-CAM's screened stand-in single point with band energies (8 atoms, 105 k-points, bands at 3 k-points): 3.6 min on 16 vCPUs (Intel Xeon).", "Our DFT code, r²SCAN single point (8 atoms, 48 k-points): 9 s on 4 vCPUs (Intel Xeon).", "Our DFT code, HSE06 single point with band energies (8 atoms, 105 k-points, bands at 3 k-points): 3.4 min on 16 vCPUs (Intel Xeon).", "Our DFT code, r²SCAN single point with band energies (8 atoms, 96 k-points, bands at 4 k-points): 24 s on 4 vCPUs (Intel Xeon).", "Our DFT code, r²SCAN DFPT Γ-point phonons, permittivity and Born charges with their ground state (8 atoms, 128 k-points, 432-point k-mesh for the density and further k-points of its own for the field's response): 4.1 min on 16 vCPUs (Intel Xeon).", "pydefect, finite-size charge corrections, 17 runs: 2 to 3 s each on 4 vCPUs (AMD EPYC), summing to 43 s.", "Its runs, timed or not, include those on the perfect crystal, and the semilocal search for the defect's structures."]}}